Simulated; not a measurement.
{"formula": "NaInGeSe4", "space_group": "I-4", "property": "relaxed structure and formation energy", "method": {"name": "r²SCAN+rVV10", "program": "dft"}, "notes": ["A learned potential took the relaxation's first steps, and DFT finished it. No distortion of lower symmetry was looked for, except any that an order of spins or orbitals brings, so the crystal may be unstable against one.", "The hull is built from a list of measured and predicted phases of these elements, in the same method. Most of those were relaxed by a learned potential and then loosely by DFT, which in a few left the potential's cell as it was.", "The formation energy is relative to bcc Na, fcc In, diamond Ge and trigonal Se.", "Our list of phases has no other structure of this formula, so none was compared.", "The gap in r²SCAN+rVV10 is typically 20 to 30% too narrow, by our tests."], "structure": {"cell": {"a": 6.49, "c": 9.147}, "sites": [["Na", "2a", 0, 0, 0], ["In", "2c", 0, 0.5, 0.25], ["Ge", "2b", 0, 0, 0.5], ["Se", "8g", 0.2025, 0.2245, 0.6429]], "relaxed_in": "r²SCAN+rVV10", "before_relaxation": {"source": "a calculated one, made by putting other elements into a structure from the Materials Project or the Crystallography Open Database and relaxing it with the learned potential PET-OMat", "space_group": "I-4", "cell": {"a": 6.489, "c": 9.999}, "sites": [["Na", "2a", 0, 0, 0], ["In", "2c", 0, 0.5, 0.25], ["Ge", "2b", 0, 0, 0.5], ["Se", "8g", 0.2065, 0.2214, 0.6372]]}}, "values": {"formation_energy_eV_per_atom": -0.697, "energy_above_hull_meV_per_atom": 14, "cohesive_energy_eV_per_atom": 3.36, "band_gap_eV": 2.2, "gap_is_direct": true, "least_direct_gap_eV": 2.2, "density_g_per_cm3": 4.54, "volume_Å3_per_atom": 27.52, "magnetic_order": "none", "dimensions_of_bonding": 3, "is_polar": false, "nearest_neighbours_Å": {"Ge–Se": 2.36, "In–Se": 2.61, "Na–Se": 2.94}, "neighbours": {"Na": "4 Se at 2.94 Å [NaSe₄ tetrahedron, angles 101 to 127°]", "In": "4 Se at 2.61 Å [InSe₄, with angles of 98 and 136°]", "Ge": "4 Se at 2.36 Å [GeSe₄ tetrahedron]", "Se": "1 Ge at 2.36 Å, 1 In at 2.61 Å (Ge–Se–In 106°) and 1 Na at 2.94 Å"}, "shortest_distances_of_other_pairs_Å": {"Na–In": 3.97, "In–Ge": 3.97}, "lowest_mixture_of_other_formulas": [{"formula": "Na2In2GeSe6", "space_group": "Cc", "share_of_atoms": 0.786, "formation_energy_eV_per_atom": -0.822, "structure_is_from": "the Materials Project"}, {"formula": "GeSe2", "space_group": "I-42d", "share_of_atoms": 0.214, "formation_energy_eV_per_atom": -0.301, "structure_is_from": "the Materials Project"}], "energy_above_that_mixture_meV_per_atom": 14}, "notes_on_the_results": {"notes": ["Through its 4 Se, Na shares corners with 4 In and 4 Ge. Through its 4 Se, In shares corners with 4 Na and 4 Ge. Through its 4 Se, Ge shares corners with 4 Na and 4 In.", "No moments survive from a start with parallel spins.", "The band gap is direct, at Γ."], "on_the_method": {"known_error": "On compounds with a large volume per atom in our tests, it missed measured formation enthalpies by 0.06 eV per atom and volumes by 1.7% on average. Its competing phases and elements may have used any of our builds. Put on one zero, their energies agreed within 0.13 meV per atom in nine of ten, but about one magnetic run in fifty ended in another state."}}, "run_times": {"relaxation_and_ground_state": ["The learned potential PET-MAD, first guess at the structure, which DFT may not use (7 atoms): 11 s on 4 vCPUs (Intel Xeon).", "r²SCAN+rVV10 single point (7 atoms, 4×4×4 k-mesh, spin-polarised): 10 s on 4 vCPUs (Intel Xeon 6975P-C).", "r²SCAN+rVV10 single point (7 atoms, 192 k-points): 7 s on 16 vCPUs (Intel Xeon).", "r²SCAN+rVV10 relaxation (7 atoms, 4×4×4 k-mesh, 7 steps): 35 s on 4 vCPUs (Intel Xeon Platinum 8259CL).", "r²SCAN+rVV10 single point with band energies, 2 runs (7 atoms, 4×4×4 k-mesh): 5 s (bands at 3 k-points) and 10 s (bands at 75 k-points) on 4 vCPUs (AMD EPYC 9R45).", "Together these used 6.6 vCPU-minutes."]}}